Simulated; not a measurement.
{"formula": "Ca3Rh2As4", "space_group": "C2/m", "property": "electric field gradients and quadrupole couplings", "method": {"name": "r²SCAN", "program": "dft", "known_error": "In our tests on 74 crystals, 83 quadrupole couplings of various elements lay typically 10% from the measured ones, and within 25% four times in five, though small ones can be far off."}, "notes": ["The gradients are for atoms at rest. Vzz is the tensor's principal value of largest size. A coupling is the size of eQVzz/h, for the isotope's tabulated quadrupole moment Q (Stone, IAEA, INDC(NDS)-0833, 2021). A site's number counts its element's sites in the structure's order."], "caution": "Some of these results are doubtful; see the notes after them.", "structure": {"cell": {"a": 11.179, "b": 4.263, "c": 8.431, "beta": 111.18}, "sites": [["Ca", "2a", 0, 0, 0], ["Ca", "4i", 0.3794, 0, 0.2945], ["Rh", "4i", 0.3051, 0, 0.623], ["As", "4i", 0.0952, 0, 0.3895], ["As", "4i", 0.2949, 0, 0.9113]], "relaxed_in": "r²SCAN", "starting_structure": "a calculated one from the Alexandria database"}, "values": {"sites": {"Ca1": {"Vzz_1e21_V_per_m2": 1.11, "asymmetry": 0.13, "isotope": "43Ca", "quadrupole_coupling_size_MHz": 1.09, "highest_NQR_line_MHz": 0.233}, "Ca2": {"Vzz_1e21_V_per_m2": 0.65, "asymmetry": 0.12, "isotope": "43Ca", "quadrupole_coupling_size_MHz": 0.645, "highest_NQR_line_MHz": 0.138}, "Rh": {"Vzz_1e21_V_per_m2": 2.82, "asymmetry": 0.42}, "As1": {"Vzz_1e21_V_per_m2": 10.4, "asymmetry": 0.19, "Vzz_axis": "at 73° to its shortest bond (to Rh)", "isotope": "75As", "quadrupole_coupling_size_MHz": 78.4, "highest_NQR_line_MHz": 39.4}, "As2": {"Vzz_1e21_V_per_m2": -21.7, "asymmetry": 0.43, "Vzz_axis": "at 64° to its shortest bond (to Rh)", "isotope": "75As", "quadrupole_coupling_size_MHz": 163, "highest_NQR_line_MHz": 84.2}}}, "ground_state": {"method": "r²SCAN", "program": "dft", "energy_above_hull_meV_per_atom": 87, "magnetic_order": "none"}, "notes_on_the_results": {"notes": ["By Löwdin's projections, As1's p orbital along the axis of Vzz holds 1.17 electrons, and the two across it 1.27 each on average; As2's p orbital along the axis of Vzz holds 1.47 electrons, and the two across it 1.13 each on average. These counts move charge from anions to cations, so they compare only between sites with like neighbours, and to about 0.03 electron. In our tests such counts followed large changes of a gradient, but not always those of about 10%.", "At Ca1, Ca2 and Rh, a coarser mesh of k-points may change the gradient by up to a quarter, or by 0.04 × 10²¹ V/m² where it is small."]}, "run_times": {"this_property": ["r²SCAN single point with electric field gradients, 2 runs (9 atoms): 18 s (972 k-points) and 38 s (2,304 k-points) on 16 vCPUs (AMD EPYC).", "r²SCAN single point (9 atoms, 480 k-points): 20 s on 16 vCPUs (AMD EPYC).", "Together these used 20 vCPU-minutes."]}}